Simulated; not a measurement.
{"formula": "Bi7Ta3O18", "space_group": "C2/m", "property": "point defect", "of": {"defect": "O vacancy", "site": ["O", "8j", 0.1902, 0.2038, 0.921]}, "method": {"name": "DD-RSH-CAM supercell at one k-point, with the atoms relaxed from where r²SCAN left them after a search in PBEsol, and corrected for its size, with r²SCAN's changes of energy in a larger supercell of 224 atoms", "program": "VASP 6.6.1, with our DFT code for the band gap and the permittivities, and pydefect 0.10.1 for the correction", "known_error": "Seven anion vacancies' levels were 0.2 eV from measured ones on average; those tests had no larger supercell and no relaxation in the hybrid."}, "notes": ["VASP then relaxed the perfect cell and three of the defect's structures in DD-RSH-CAM, on the same lattice. The perfect cell's atoms moved by up to 0.09 Å, which gained 0.74 eV, and the defect's structures were given the same moves beforehand. The valence-band top is the perfect cell's highest level, moved by r²SCAN's step from its k-point to the true top. The gap of 4.18 eV is DD-RSH-CAM's by our DFT code on r²SCAN's structure, plus the 0.11 eV by which relaxing widened it at the cell's k-point. These values leave out spin–orbit coupling, which narrows the ground state's gap by 0.31 eV. DD-RSH-CAM's share of exact exchange falls from 100% at short range to 18% at long range, which is the inverse of the crystal's electronic permittivity, and is half way between at 0.4 Å. Where a band edge is made of d levels whose shell isn't full, DD-RSH-CAM's gap can be far too wide: by 1 to 3 eV in the monoxides from MnO to NiO (Liu et al., 2020, J. Phys.: Condens. Matter 32, 015502). In our tests it is 0.7 eV too wide in TiO₂, whose shell is empty, and in LiCoO₂, whose cobalt has no moment, it is 6.5 eV where HSE06 gives 4.2.", "The remaining notes are on the crystal's structure and ground state.", "With spin–orbit coupling a gap in r²SCAN is usually too narrow, so it needn't be nearer the real one than the gap without."], "caution": "Some of these results are doubtful; see the notes after them.", "values": {"host_band_gap_eV": 4.18, "stable_charges": [2, 0], "further_charges_may_be_stable": true, "transition_levels": [{"charges": "+2/0", "above_valence_band_eV": 3.04, "below_conduction_band_eV": 1.15}]}, "structure": {"cell": {"a": 32.29, "b": 7.612, "c": 6.66, "beta": 93.68}, "sites": [["Bi", "4i", 0.0514, 0, 0.1481], ["Bi", "4i", 0.1467, 0, 0.8189], ["Bi", "4i", 0.2482, 0, 0.5236], ["Bi", "4i", 0.3387, 0, 0.1873], ["Bi", "4i", 0.4441, 0, 0.9041], ["Bi", "8j", 0.1454, 0.2476, 0.3386], ["Ta", "4e", 0.25, 0.25, 0], ["Ta", "8j", 0.0563, 0.2498, 0.6154], ["O", "4h", 0, 0.2228, 0.5], ["O", "4i", 0.0686, 0, 0.5549], ["O", "4i", 0.1159, 0, 0.1639], ["O", "4i", 0.1689, 0, 0.5078], ["O", "4i", 0.2652, 0, 0.9594], ["O", "4i", 0.3169, 0, 0.5115], ["O", "4i", 0.3811, 0, 0.9289], ["O", "4i", 0.4516, 0, 0.3316], ["O", "8j", 0.0515, 0.1981, 0.8923], ["O", "8j", 0.0719, 0.2887, 0.3142], ["O", "8j", 0.1191, 0.2904, 0.642], ["O", "8j", 0.1902, 0.2038, 0.921], ["O", "8j", 0.2396, 0.2012, 0.2851]], "relaxed_in": "r²SCAN", "starting_structure": "a calculated one from the Materials Project"}, "ground_state": {"method": "r²SCAN", "program": "our DFT code", "energy_above_hull_meV_per_atom": 4, "magnetic_order": "none"}, "notes_on_the_results": {"notes": ["The perfect crystal gains by a distortion that a defect or a carrier set off in another calculation, so it is probably unstable at 0 K, and these numbers are for the undistorted form.", "Charges from +2 to 0 were calculated, in a supercell of 112 atoms whose images lie 10.1 Å apart. There, at one mean-value k-point, away from Γ, VASP relaxed 21 defect structures with PBEsol, and then, with r²SCAN, the best at each charge that the defect held. A relaxation stops, often at its first step in the second functional, once it is predicted to gain under 4 meV more in the first or 8 meV in the second, and that gain is counted. One that runs out of steps may have up to 50 meV left. The size correction (after Kumagai and Oba) uses a static permittivity taken as 53 to 111 by axis. In our DFT code's perturbation theory with r²SCAN a polar vibration is too near zero in frequency to fix the permittivity, and that vibration is taken as real and very soft. Each of three sites of O had its own search through the charges. The numbers here are for the site O12, on which the defect costs least in r²SCAN, to within 0.1 eV, in mid-gap. Of the 13 sites that O has, only three were calculated.", "With r²SCAN, VASP also relaxed the states that are stable or nearly so in a larger supercell, of 224 atoms whose images lie 15.2 Å apart, and corrected them likewise. That changed their energies by −0.21 eV at +2, −0.06 eV at +1 and −0.07 eV at 0. DD-RSH-CAM wasn't run in that cell, and its energies at those charges are given the same changes.", "As the Fermi level rises through the gap, the defect's charge goes from +2 to 0. (+2/0) lies 3.04 eV above the valence-band top and 1.15 eV below the conduction-band bottom. It takes more than one electron at once (negative U), and there the charge +1 lies 0.27 eV higher. No negative state was found to be stable in the gap.", "Counting from the valence-band top, the study from r²SCAN's energies, in HSE06's gap of 3.5 eV, has (+2/0) at 2.54 eV. That puts (+2/0) 1.00 eV below HSE06's conduction-band bottom.", "At a charge of +2, one O atom nearby moves 2.3 Å, into the empty site (so that the vacancy is then on that atom's site), and then has 1 Ta at 1.90 Å. At a charge of 0, its nearest Ta (at first 1.99 Å away) moves about 0.15 Å outwards, and its nearest Bi (at first 2.13 Å away) moves about 0.2 Å inwards.", "The defect's own relaxation in DD-RSH-CAM gained 0.51 eV at +2, 0.40 eV at +1 and 0.45 eV at 0.", "The following capture's numbers are only for information, and aren't settled, since one of its two states isn't counted as stable. At a charge of 0 the defect can capture a hole from the valence-band top, which frees 2.77 eV. The atoms then move, by 10.9 amu^½ Å in mass-weighted distance, and give 1.23 eV to phonons, so the emission peaks at 1.54 eV. Of that relaxation, 0.27 eV is the correction for the cell's size, mostly for the ions' polarisation beyond it. The motion and its forces are only those within the cell. By the forces that set off that motion, the phonons' mean energy is 38 meV, and so the Huang–Rhys factor is 32. That makes the band 0.51 eV wide at half its height in the cold, and 0.64 eV at 300 K. The two states' parabolas cross 0.48 eV up, which is the classical barrier to capture without light. Any error in DD-RSH-CAM's gap passes into these energies. This capture is at the level (+1/0), 2.77 eV above the valence-band top and 1.42 eV below the conduction-band bottom. That isn't among the levels above, since the state at a charge of +1 misses being stable by 0.27 eV where it comes nearest. In that state, with one unpaired electron and 71% of the atoms' spin on one Bi, its nearest Ta (at first 1.99 Å away) moves about 0.2 Å outwards, and its nearest Bi (at first 2.13 Å away) moves about 0.15 Å inwards.", "No run was made at a negative charge, since the search stops where PBEsol shows no level of the defect's own for more electrons, so such a state isn't ruled out.", "The levels on the other sites are only for information, and are from r²SCAN's energies in the first supercell, counted from HSE06's valence-band top. On O7 it costs 0.18 eV more in mid-gap, and has (+2/+1) at 1.35 eV; (+1/0) at 1.86 eV. On O2 it costs 1.35 eV more in mid-gap, and has (+2/0) at 2.50 eV. Another site is within 0.1 eV of the cheapest somewhere in the gap, and its donor and deepest levels may differ from the reported site's by over 0.25 eV, so the real crystal may have both sites' levels.", "At a charge of +2 the vacancy has moved from the site that is named to a neighbouring one, which may be of another kind. Only the nearest neighbours are listed, so longer bonds may be left out. An element's sites are numbered in the order in which the structure lists them.", "Another form of this crystal is 1 meV per atom lower, so this one may be unstable to a distortion that this supercell can't hold.", "The remaining notes are on the crystal's structure and ground state.", "The ground state's band edges weren't searched for again with spin–orbit coupling, so its gap with that may be too wide.", "Without spin–orbit coupling, a wide gap in r²SCAN of an oxide of Bi is typically within about 10% of the measured edge of absorption."]}, "run_times": {"this_property": ["Our DFT code, r²SCAN DFPT permittivity and Born charges with their ground state (56 atoms, 25 k-points, further k-points of its own for the field's response): 2.4 min on 16 vCPUs (AMD EPYC).", "Our DFT code, RPA@r²SCAN dielectric matrix at one q-point with its ground state (56 atoms, 2 k-points, 3,407 empty bands, 100 eV screening cutoff): 11 min on 16 vCPUs (Intel Xeon).", "Our DFT code, DD-RSH-CAM single point (56 atoms, 12 k-points): 5.5 min on 32 vCPUs (Intel Xeon).", "Our DFT code, DD-RSH-CAM's screened stand-in single point with band energies (56 atoms, 12 k-points, bands at 5 k-points): 8.8 min on 32 vCPUs (Intel Xeon).", "Our DFT code, r²SCAN single point (56 atoms, 12 k-points): 10 s on 16 vCPUs (AMD EPYC).", "Our DFT code, HSE06 single point with band energies (56 atoms, 12 k-points, bands at 5 k-points): 8.0 min on 32 vCPUs (AMD EPYC).", "Our DFT code, r²SCAN single point with band energies (56 atoms, 25 k-points, bands at 4 k-points): 17 s on 16 vCPUs (AMD EPYC).", "Our DFT code, r²SCAN DFPT Γ-point phonons, permittivity and Born charges with their ground state (56 atoms, 25 k-points, further k-points of its own for the field's response): 9.6 min on 16 vCPUs (AMD EPYC).", "pydefect, finite-size charge corrections, 24 runs: 2 to 4 s each on 4 vCPUs, summing to 62 s.", "Its runs, timed or not, include those on the perfect crystal, and the semilocal search for the defect's structures."]}}